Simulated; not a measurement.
{"material": "amorphous Hf₅₈Si₂₅Nb₁₇ oxide", "family": "amorphous high-κ oxides", "design": {"base": "Hf", "second": "Nb", "second_percent": 17, "third": "Si", "third_percent": 25, "fourth": null, "fourth_percent": 0, "nitrogen": 0}, "nominal_atomic_percent": {"Hf": 18.8, "Nb": 5.51, "O": 67.59, "Si": 8.1}, "method": "One cell of this glass, which learned potentials quenched from the melt and DFT then relaxed. One cell's values scatter about the glass's. Springs kept the hot anions from pairing. So fast a quench leaves more disorder than a real glass has, and the composition may really crystallise or unmix. VASP then calculated the cells in r²SCAN+rVV10 at one k-point, without spin. A cell counts as relaxed if no force is over 0.15 eV/Å. A learned potential proposes how the ions follow a strain or a field, and directions in which it slides are pinned. That can leave one cell's modulus a fifth too high. The moduli are Voigt's averages, an upper bound. Neighbours are counted within 1.32 times the cation's usual distance to its three nearest anions, and their means are over the cations. The mean bond length averages each kind of bond's median. The formation energy is from the elements' crystals and molecules, whose runs had their own cutoff and k-meshes, with no correction. The electrons' responses are plain r²SCAN's. The spectrum is of independent electrons on a finer mesh, with the empty bands raised by HSE06's shift. Tauc's line is fitted where α is 30,000 to 200,000 per cm, and no gap is given where it ends well below the cells' lowest transitions. The index is at 633 nm, from ε∞ in a finite field, with that spectrum's dispersion.", "check_against_measurements": {"summary": "Against measurements on dense films and bulk glasses of oxides and oxynitrides, this method's mean error, and its root-mean-square error in a change, were: density 1% low and 5% (45 cases); Young's modulus 18% low and 21% (29 cases); index 1% high and 3% (34 cases); dielectric constant κ 3% low and 37% (76 cases); Tauc gap 13% low and 23% (31 cases, and 1 with no value). Over amorphous materials of all sorts, they were 1% high and 2% for 50 bond lengths, and 1% high and 13% for 53 coordination numbers. No formation energy or thermal conductivity was compared.", "properties": {"density": {"bar": "met", "least_change_taken_as_resolved": "12%"}, "Young's modulus": {"bar": "missed, with an error in a change of 21% (23% among films), against a bar of 11% and 64% for predicting no change", "least_change_taken_as_resolved": "26%"}, "refractive index": {"bar": "missed, with an error in a change of 4.1% among films, against a bar of 3.5% and 19% for predicting no change", "least_change_taken_as_resolved": "7%"}, "dielectric constant κ": {"bar": "missed, with an error in a change of 37% (45% among films), against a bar of 15% and 90% for predicting no change", "least_change_taken_as_resolved": "57%"}, "Tauc gap": {"bar": "missed, with an error in a change of 23%, against a bar of 9% and 39% for predicting no change", "least_change_taken_as_resolved": "26%"}, "mean bond length": {"bar": "missed, with an error in a change of 2.7% among films, against a bar of 2% and 22% for predicting no change", "least_change_taken_as_resolved": "4%"}, "mean coordination number": {"bar": "missed, with an error in a change of 13% (15% among films), against a bar of 10% and 69% for predicting no change", "least_change_taken_as_resolved": "17%"}}}, "atoms_in_the_cell": {"Hf": 19, "Nb": 6, "O": 69, "Si": 8}, "density_g_per_cm3": 6.814, "youngs_modulus_gpa": 96.025, "mean_coordination": 5.606, "mean_bond_length_angstrom": 1.989, "formation_energy_ev_per_atom": -3.356, "static_dielectric_constant": 15.449, "refractive_index": 1.991, "tauc_gap_ev": 4.453, "bulk_modulus_gpa": 73.019, "shear_modulus_gpa": 37.486, "electronic_dielectric_constant": 3.844, "hse06_gap_between_levels_at_gamma_ev": 4.732, "failures": [], "structure_from_the_learned_potential": {"cubic_cell_side_angstrom": 10.901, "positions_angstrom": {"Hf": [[7.153, 0.84, 2.702], [3.573, 1.555, 2.62], [3.136, 7.44, 10.767], [0.001, 8.22, 1.421], [3.187, 9.38, 8.277], [2.277, 6.202, 7.676], [5.99, 4.337, 3.475], [9.142, 3.528, 3.872], [2.032, 10.678, 0.122], [7.204, 8.946, 5.106], [6.191, 7.176, 8.447], [6.894, 10.859, 8.342], [10.746, 5.223, 0.616], [1.258, 0.895, 7.023], [4.4, 0.255, 5.934], [3.572, 3.645, 5.616], [8.2, 6.67, 2.752], [7.264, 2.668, 6.575], [7.147, 8.872, 0.244]], "Nb": [[4.485, 7.385, 5.125], [4.861, 8.996, 2.478], [4.971, 1.988, 10.767], [7.066, 5.075, 0.138], [2.694, 4.95, 1.975], [9.954, 2.787, 8.808]], "O": [[1.908, 5.015, 5.97], [3.182, 1.486, 0.452], [10.24, 6.464, 2.337], [1.37, 3.934, 1.214], [3.7, 7.803, 3.438], [2.6, 10.307, 6.506], [5.531, 3.287, 5.222], [9.182, 3.949, 7.342], [7.801, 5.16, 4.094], [10.608, 4.14, 9.865], [4.186, 3.082, 9.384], [1.883, 8.796, 0.891], [0.686, 1.179, 5.153], [1.86, 0.003, 8.991], [1.929, 5.627, 3.536], [3.73, 10.361, 2.117], [8.049, 1.736, 8.25], [3.534, 9.572, 10.241], [8.111, 4.418, 9.546], [6.59, 8.955, 9.164], [3.892, 4.761, 7.384], [5.453, 1.456, 1.654], [8.736, 4.942, 1.175], [5.511, 5.411, 9.455], [7.301, 2.876, 2.966], [6.482, 9.982, 1.831], [5.04, 8.156, 0.824], [5.794, 0.679, 9.863], [1.485, 6.452, 0.923], [10.611, 2.529, 3.036], [6.126, 3.463, 0.262], [6.473, 5.676, 1.945], [6.137, 1.021, 6.712], [8.62, 2.325, 5.244], [10.32, 0.268, 7.612], [8.665, 8.262, 1.403], [4.936, 10.099, 7.671], [7.525, 10.662, 4.294], [10.391, 7.033, 10.413], [8.074, 6.55, 7.94], [4.104, 7.514, 8.774], [5.091, 9.417, 4.863], [10.465, 9.375, 5.821], [3.904, 5.9, 0.964], [4.624, 5.567, 4.647], [0.65, 2.586, 7.949], [2.818, 5.432, 9.507], [6.022, 7.578, 6.388], [3.218, 1.941, 6.535], [7.125, 6.912, 10.479], [0.111, 8.947, 3.248], [3.136, 7.577, 6.389], [8.291, 10.375, 10.219], [9.973, 1.551, 10.277], [4.676, 1.022, 4.129], [1.649, 0.859, 2.564], [8.109, 9.726, 6.968], [8.897, 7.852, 4.448], [10.772, 10.205, 0.427], [8.737, 0.694, 1.577], [10.509, 4.698, 4.685], [4.174, 3.7, 2.502], [6.724, 4.447, 7.282], [0.526, 7.115, 5.149], [2.342, 2.804, 4.009], [0.294, 6.198, 7.928], [6.492, 7.815, 3.539], [1.651, 7.903, 9.029], [10.075, 8.652, 8.356]], "Si": [[8.084, 4.964, 7.991], [9.741, 9.743, 7.211], [0.897, 5.587, 4.8], [10.487, 8.314, 4.615], [9.448, 0.262, 0.191], [0.98, 1.815, 3.709], [0.024, 7.429, 8.931], [4.169, 4.624, 9.001]]}}, "structure_relaxed_by_dft": {"cubic_cell_side_angstrom": 10.875, "positions_angstrom": {"Hf": [[7.127, 0.841, 2.706], [3.559, 1.556, 2.603], [3.128, 7.39, 10.741], [10.862, 8.191, 1.42], [3.186, 9.336, 8.249], [2.253, 6.16, 7.666], [5.968, 4.346, 3.462], [9.097, 3.519, 3.845], [2.045, 10.623, 0.16], [7.195, 8.915, 5.116], [6.18, 7.129, 8.435], [6.878, 10.839, 8.323], [10.686, 5.169, 0.598], [1.306, 0.892, 7.006], [4.414, 0.272, 5.927], [3.543, 3.652, 5.569], [8.188, 6.663, 2.755], [7.221, 2.731, 6.588], [7.114, 8.866, 0.227]], "Nb": [[4.455, 7.384, 5.135], [4.838, 8.993, 2.476], [4.963, 1.947, 10.732], [7.011, 5.064, 0.146], [2.654, 4.925, 1.948], [9.982, 2.717, 8.73]], "O": [[1.892, 5.006, 5.947], [3.173, 1.503, 0.436], [10.232, 6.453, 2.333], [1.316, 3.884, 1.231], [3.672, 7.818, 3.448], [2.628, 10.273, 6.473], [5.518, 3.297, 5.229], [9.17, 3.948, 7.33], [7.775, 5.156, 4.096], [10.571, 4.091, 9.812], [4.23, 3.008, 9.29], [1.883, 8.728, 0.899], [0.701, 1.125, 5.129], [1.873, 10.862, 8.96], [1.946, 5.617, 3.528], [3.689, 10.336, 2.037], [8.022, 1.761, 8.252], [3.524, 9.511, 10.22], [8.103, 4.501, 9.549], [6.573, 8.925, 9.119], [3.883, 4.739, 7.347], [5.438, 1.45, 1.652], [8.698, 4.921, 1.225], [5.482, 5.369, 9.462], [7.264, 2.875, 2.95], [6.46, 9.962, 1.834], [5.007, 8.133, 0.842], [5.81, 0.594, 9.908], [1.485, 6.374, 0.901], [10.535, 2.463, 3.022], [6.089, 3.447, 0.275], [6.448, 5.689, 1.953], [6.113, 1.066, 6.73], [8.556, 2.344, 5.244], [10.289, 0.353, 7.604], [8.625, 8.242, 1.397], [4.936, 10.082, 7.658], [7.493, 10.632, 4.301], [10.359, 7.002, 10.391], [8.122, 6.611, 7.935], [4.098, 7.461, 8.76], [5.085, 9.387, 4.87], [10.477, 9.383, 5.841], [3.915, 5.859, 0.965], [4.602, 5.568, 4.642], [0.732, 2.616, 7.881], [2.805, 5.359, 9.484], [5.995, 7.563, 6.385], [3.215, 1.941, 6.492], [7.062, 6.913, 10.456], [0.1, 8.963, 3.235], [3.104, 7.572, 6.405], [8.297, 10.333, 10.182], [10.002, 1.527, 10.239], [4.691, 0.994, 4.09], [1.634, 0.834, 2.512], [8.103, 9.726, 6.956], [8.887, 7.858, 4.448], [10.756, 10.164, 0.439], [8.701, 0.703, 1.558], [10.486, 4.683, 4.629], [4.159, 3.681, 2.519], [6.726, 4.549, 7.29], [0.527, 7.115, 5.126], [2.307, 2.771, 3.971], [0.258, 6.193, 7.891], [6.475, 7.798, 3.541], [1.654, 7.848, 9.009], [10.097, 8.709, 8.374]], "Si": [[8.128, 5.018, 7.982], [9.73, 9.777, 7.215], [0.888, 5.587, 4.772], [10.474, 8.336, 4.616], [9.441, 0.259, 0.187], [0.95, 1.763, 3.677], [0.007, 7.421, 8.909], [4.162, 4.567, 8.961]]}}, "run_times": ["melt and quench on the learned potential PET-MAD-S 1.6 (with VASP's single points, to correct its pressure), 6 runs (98 to 102 atoms): 5,593 to 6,906 s each on 4 vCPUs (AMD EPYC, Intel Xeon).", "r²SCAN+rVV10 relaxation in VASP, 6 runs (98 to 102 atoms): 320 to 1,515 s each on 16 vCPUs (AMD EPYC, Intel Xeon).", "r²SCAN response to a field in VASP, 4 runs (98 to 102 atoms): 1,713 to 2,559 s each on 16 vCPUs (AMD EPYC).", "r²SCAN+rVV10 force constants in VASP, 4 runs (98 to 102 atoms): 525 to 975 s each on 16 vCPUs (AMD EPYC, Intel Xeon).", "r²SCAN+rVV10 elastic constants in VASP, 6 runs (98 to 102 atoms): 859 to 1,574 s each on 16 vCPUs (AMD EPYC, Intel Xeon).", "HSE06 levels in VASP, 4 runs (98 to 102 atoms): 191 to 259 s each on 16 vCPUs (AMD EPYC).", "r²SCAN optical spectrum in VASP, 4 runs (98 to 102 atoms): 487 to 907 s each on 16 vCPUs (AMD EPYC, Intel Xeon)."]}